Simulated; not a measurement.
{"formula": "PbSbO2At", "space_group": "Cmcm", "property": "electric field gradients and quadrupole couplings", "method": {"name": "r²SCAN", "program": "dft", "known_error": "In our tests on 74 crystals, 83 quadrupole couplings of various elements lay typically 10% from the measured ones, and within 25% four times in five, though small ones can be far off."}, "notes": ["The gradients are for atoms at rest. Vzz is the tensor's principal value of largest size. A coupling is the size of eQVzz/h, for the isotope's tabulated quadrupole moment Q (Stone, IAEA, INDC(NDS)-0833, 2021).", "Spin–orbit coupling is left out, which can move the gradients at and beside Pb, Sb and At. In our tests it moved some heavy elements' by next to nothing, and Bi's in Bi₂Se₃ by over half.", "We haven't compared a gradient at Pb and At with measurement, so the known error doesn't cover it.", "The remaining notes are on the crystal's structure and ground state.", "Nearly all the compounds of At from which the hull is built are copies of like elements' compounds, so a missing competing phase is likelier than usual.", "Spin–orbit coupling, left out unless a result names it, is strong in At. In our r²SCAN tests it raised four astatides' formation energies by 0.2 eV per At atom, lowered KAtF₄'s by as much, and narrowed the astatides' gaps by up to 0.9 eV.", "The gap in r²SCAN is typically 20 to 30% too narrow, by our tests.", "With spin–orbit coupling a gap in r²SCAN is usually too narrow, so it needn't be nearer the real one than the gap without."], "caution": "Some of these results are doubtful; see the notes after them.", "structure": {"cell": {"a": 5.856, "b": 14.081, "c": 5.586}, "sites": [["Pb", "4c", 0, 0.0982, 0.25], ["Sb", "4c", 0, 0.4325, 0.25], ["O", "8e", 0.2805, 0, 0], ["At", "4c", 0, 0.757, 0.25]], "relaxed_in": "r²SCAN", "starting_structure": "a guess, made by putting other elements into another crystal's structure, with its cell estimated from like compounds, by learned potentials and a fit to DFT's volumes"}, "values": {"sites": {"Pb": {"Vzz_1e21_V_per_m2": -2.66, "asymmetry": 0.95}, "Sb": {"Vzz_1e21_V_per_m2": -25.0, "asymmetry": 0.24, "Vzz_axis": "along b", "isotope": "121Sb", "quadrupole_coupling_size_MHz": 328, "highest_NQR_line_MHz": 97.3}, "O": {"Vzz_1e21_V_per_m2": -4.52, "asymmetry": 0.98, "isotope": "17O", "quadrupole_coupling_size_MHz": 2.8, "highest_NQR_line_MHz": 0.742}, "At": {"Vzz_1e21_V_per_m2": 28.4, "asymmetry": 0.56}}}, "ground_state": {"method": "r²SCAN", "program": "dft", "energy_above_hull_meV_per_atom": 0, "magnetic_order": "none"}, "notes_on_the_results": {"notes": ["By Löwdin's projections, Sb's p orbital along the axis of Vzz holds 0.85 electrons, and the two across it 0.55 each on average. These counts move charge from anions to cations, so they compare only between sites with like neighbours, and to about 0.03 electron. In our tests such counts followed large changes of a gradient, but not always those of about 10%.", "Where the asymmetry is near 1, Vzz's sign and axis say little."]}, "run_times": {"this_property": ["r²SCAN single point with electric field gradients (10 atoms, 160 k-points): 21 s on 4 vCPUs (Intel Xeon).", "r²SCAN single point (10 atoms, 160 k-points): 33 s on 4 vCPUs (Intel Xeon).", "Together these used 3.6 vCPU-minutes."]}}